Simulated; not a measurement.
{"formula": "CaLaSn4", "space_group": "Cmcm", "property": "optical response and colour of a metal", "method": {"name": "r²SCAN", "program": "dft", "known_error": "In our tests on 21 metals, its reflectance near 633 nm missed the measured one by 4 percentage points in the median, but by 19 to 28 in copper, TiN and AuAl₂, and in an earlier test by 38 in VN."}, "notes": ["The spectrum is that of independent particles, without local fields or spin–orbit coupling. The free electrons' damping isn't calculated, but taken as 0.1 eV. The transitions between bands are smeared by 0.1 eV, and their lifetimes, which would smooth peaks and dips, are left out.", "A reflectance is a flat surface's at normal incidence, and the colour is that of its mirror reflection in daylight. They and ε are means over polarisations. The film is free-standing and has that mean ε, and the sunlight is AM1.5G. The sphere is far smaller than the wavelength, and a value for a range is a mean over photon energy.", "r²SCAN misplaces the f levels of La, so the transitions from or to them are unreliable.", "The lowest plasmon is taken as the first energy at which ε₁ rises through zero with an ε₂ under 2, or under 5 if that zero is sharp. The strongest peak of energy loss can lie far higher. Over 8 eV ε₁ often grazes zero, so the plasmon can be many eV wide, and another zero could have counted. Its energy hasn't been tested against measurement."], "values": {"unscreened_plasma_energy_of_free_electrons_eV": 3.23, "least_unscreened_plasma_energy_over_polarisations_eV": 2.5, "polarisation_of_plasmon_and_onset": "along c", "lowest_plasmon_eV": 12.89, "interband_onset_eV": null, "reflectance_percent": {"450 nm": 61, "550 nm": 63, "633 nm": 63, "650 nm": 63}, "permittivity_at_633_nm": {"ε1": -7.2, "ε2": 25}, "interband_ε2": {"0.5 eV": 70, "0.75 eV": 56, "1 eV": 42, "1.25 eV": 39, "1.5 eV": 32, "2 eV": 25, "3 eV": 13, "5 eV": 6.2}, "plasmonic_quality_−ε1/ε2_at_633_nm": 0.28, "colour_CIELAB": {"L*": 83, "a*": 2, "b*": 2, "C*": 2}, "sunlight_absorbed_by_an_opaque_piece_percent": 36, "daylight_through_a_10_nm_film_percent": 20, "width_of_hyperbolic_range_eV": 0.0, "absorption_of_a_small_sphere_in_water_um2_per_um3": {"400 to 700 nm": 14, "700 to 1350 nm": 4.0}, "mean_interband_ε2_from_800_to_2500_nm": 46}, "structure": {"cell": {"a": 4.88, "b": 21.511, "c": 6.741}, "sites": [["Ca", "4c", 0, 0.2719, 0.25], ["La", "4c", 0, 0.5762, 0.25], ["Sn", "4a", 0, 0, 0], ["Sn", "4c", 0, 0.4217, 0.25], ["Sn", "8f", 0, 0.1508, 0.526]], "relaxed_in": "r²SCAN", "starting_structure": "a calculated one from the Alexandria database"}, "ground_state": {"method": "r²SCAN", "program": "dft", "energy_above_hull_meV_per_atom": 81, "magnetic_order": "none"}, "notes_on_the_results": {"notes": ["The free electrons' plasma energy is 3.23 eV (3.2 along a, 2.5 along b and 3.8 along c). The plasmon is given for light polarised along c, where the crystal conducts best. With the transitions between bands, the lowest plasmon lies at 12.89 eV, where that polarisation's ε₁ rises through zero and ε₂, with the free electrons' part, is 0.22.", "For light polarised along c, the ε₂ of the transitions between bands is already over 1 at 0.3 eV, the lowest energy that is looked at, so no onset is given. A clear window, in which it stays under 1 just above the plasmon, is looked for only where the plasmon lies under 5 eV.", "At 633 nm, depending on the polarisation, it reflects 65% along a, 62% along b and 63% along c, a contrast of 4 points by the unrounded values.", "The absorption of a small sphere of it in water has no strong, clear peak between 0.5 and 5 eV, but rises to 84 μm² per μm³ by 5 eV. The sphere's plasmon needs ε₁ near −3.5 and a small ε₂.", "From 0.50 eV to 1.70 eV, ε₁ is negative for one polarisation and positive for another. But to count as hyperbolic it has to be larger in size than ε₂ in both, and no such range is 0.05 eV wide. Within that stretch it comes nearest at 0.60 eV, where ε is −7.1 + 98i along a, 15 + 52i along b and −32 + 65i along c."]}, "run_times": {"this_property": ["r²SCAN single point with independent-particle optics (12 atoms, 160 k-points, 80-point k-mesh for the optics, 210 bands, k·p interpolation between the k-points): 2.4 min on 4 vCPUs (AMD EPYC)."]}}